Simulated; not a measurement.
{"formula": "Na4GaCl5", "space_group": "C2/m", "property": "effective masses", "method": {"name": "r²SCAN without spin–orbit coupling or phonons, as the bare bands' conductivity masses, averaged over each edge's carriers at 300 K", "program": "The DFT code and BoltzTraP2 26.3.1", "known_error": "We have no test on bands as narrow as its holes', whose masses depend strongly on the functional, and whose real carriers often hop as small polarons, while in our tests the electrons' masses of 12 semiconductors were 8% off HSE06's."}, "notes": ["A carrier's mass is the harmonic mean over directions.", "The distance to the next band is the least at one k-point, among the states within 0.1 eV of the edge.", "Coordinates of k are in the reciprocal axes of the conventional cell.", "The remaining notes are on the crystal's structure and ground state.", "The gap of a halide in r²SCAN is typically 25 to 35% too narrow, by our tests."], "structure": {"cell": {"a": 13.43, "b": 4.008, "c": 9.946, "beta": 119.77}, "sites": [["Na", "4i", 0.2034, 0, 0.7949], ["Na", "4i", 0.404, 0, 0.6013], ["Ga", "2a", 0, 0, 0], ["Cl", "2c", 0, 0, 0.5], ["Cl", "4i", 0.204, 0, 0.3115], ["Cl", "4i", 0.3914, 0, 0.1091]], "relaxed_in": "r²SCAN", "starting_structure": "a calculated one from the Alexandria database"}, "values": {"electron_mass_mₑ": 2.1, "electron_masses_by_direction_mₑ": {"along b": 0.98, "at 6° from c": 3.3, "at 6° from the normal to the bc plane": 7.7}, "electron_density_of_states_mass_mₑ": 3.4, "effective_density_of_conduction_states_at_300_K_per_cm3": 1.5e+20, "conduction_bottom_at": "zone-boundary point k = (0.5, 0.5, −0.5)", "distance_to_the_next_conduction_band_eV": 0.87, "hole_mass_mₑ": 3.3, "hole_masses_by_direction_mₑ": {"at 8° from the normal to the ab plane": 2.5, "along b": 2.7, "at 8° from a": 7.4}, "hole_density_of_states_mass_mₑ": 4.8, "effective_density_of_valence_states_at_300_K_per_cm3": 2.7e+20, "valence_top_at": "near k = (0.06, 0.22, 0.48)", "distance_to_the_next_valence_band_eV": 1.58}, "ground_state": {"method": "r²SCAN", "program": "dft", "energy_above_hull_meV_per_atom": 68, "magnetic_order": "none"}, "run_times": {"this_property": ["r²SCAN single point with band energies, 2 runs (10 atoms, 48 k-points): 9 s (bands at 1 k-point) and 19 s (bands at 69 k-points) on 4 vCPUs (Intel Xeon).", "r²SCAN single point with band energies, 4 runs (10 atoms, 48 k-points): from 12 s (bands at 260 k-points) to 24 s (bands at 320 k-points) on 16 vCPUs (Intel Xeon), summing to 76 s.", "BoltzTraP2, band interpolation and Boltzmann transport (10 atoms, 3 bands, 569 irreducible k-points): 6 s on 4 vCPUs (AMD EPYC).", "Together these used 23 vCPU-minutes."]}}